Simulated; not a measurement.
{"formula": "SrPd4Al6", "space_group": "P-6m2", "property": "Bader charges", "method": {"name": "r²SCAN, with Bader's analysis of the density", "program": "our DFT code", "known_error": "In our tests on over 100 crystals, our DFT code's and VASP's mean charges of an element differed by 0.01 e in the median, and by about 0.3 e at most, in perchlorates, where our DFT code's match a calculation with all the electrons."}, "notes": ["Sites are numbered by element in the order of the structure's list, and are given only where an element's atoms differ by 0.05 e or more.", "A Bader charge is not an oxidation state: in a salt it's usually smaller, and in an alloy it also counts how the atoms share the space.", "Our own script averages the atoms' charges, and gives any maximum of the density on a bond between two like atoms of a non-metal or metalloid to those atoms.", "Electrons between the atoms, as in an electride, count as an atom's unless the density has a maximum there."], "structure": {"cell": {"a": 7.282, "c": 4.115}, "sites": [["Sr", "1a", 0, 0, 0], ["Pd", "1c", "1/3", "2/3", 0], ["Pd", "3k", 0.7958, 0.2042, 0.5], ["Al", "3j", 0.5344, 0.4656, 0], ["Al", "3k", 0.2043, 0.7957, 0.5]], "relaxed_in": "r²SCAN", "starting_structure": "a calculated one from the Alexandria database"}, "values": {"mean_charges_e": {"Sr": 1.36, "Pd": -2.58, "Al": 1.49}, "charges_of_unlike_sites_e": {"Pd1": -3.75, "Pd2": -2.19}, "mean_basin_volumes_Å3": {"Sr": 17.9, "Pd": 28.6, "Al": 9.5}}, "ground_state": {"method": "r²SCAN", "program": "our DFT code", "energy_above_hull_meV_per_atom": 34, "magnetic_order": "none"}, "run_times": {"this_property": ["Our DFT code, r²SCAN single point with Bader charges (11 atoms, 588 k-points): 36 s on 4 vCPUs (AMD EPYC)."]}}